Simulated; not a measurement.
{"formula": "ScRh2Si", "space_group": "I4/mmm", "property": "Bader charges", "method": {"name": "r²SCAN, with Bader's analysis of the density", "program": "our DFT code", "known_error": "In our tests on over 100 crystals, our DFT code's and VASP's mean charges of an element differed by 0.01 e in the median, and by about 0.3 e at most, in perchlorates, where our DFT code's match a calculation with all the electrons."}, "notes": ["A Bader charge is not an oxidation state: in a salt it's usually smaller, and in an alloy it also counts how the atoms share the space.", "Our own script averages the atoms' charges, and gives any maximum of the density on a bond between two like atoms of a non-metal or metalloid to those atoms.", "Electrons between the atoms, as in an electride, count as an atom's unless the density has a maximum there."], "caution": "The crystal's structure or ground state is in some doubt; see the notes after the results.", "structure": {"cell": {"a": 4.148, "c": 6.659}, "sites": [["Sc", "2a", 0, 0, 0], ["Rh", "4d", 0, 0.5, 0.25], ["Si", "2b", 0, 0, 0.5]], "relaxed_in": "r²SCAN", "starting_structure": "a calculated one from the Alexandria database"}, "values": {"mean_charges_e": {"Sc": 1.56, "Rh": -0.86, "Si": 0.17}, "mean_basin_volumes_Å3": {"Sc": 9.0, "Rh": 17.4, "Si": 13.5}}, "ground_state": {"method": "r²SCAN", "program": "our DFT code", "energy_above_hull_meV_per_atom": 69, "magnetic_order": "none"}, "notes_on_the_results": {"notes": ["The remaining notes are on the crystal's structure and ground state.", "Another structure of this formula, one from OQMD in space group Cmcm, lies 27 meV per atom below the crystal."]}, "run_times": {"this_property": ["Our DFT code, r²SCAN single point with Bader charges (4 atoms, 3,888 k-points): 32 s on 4 vCPUs (Intel Xeon)."]}}